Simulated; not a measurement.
{"formula": "Ag2Cu3F8", "space_group": "P-1", "property": "relaxed structure and formation energy", "method": {"name": "r²SCAN+U (U = 3 eV on Cu)", "program": "dft", "known_error": "On oxides, oxysalts and halides of mono- and divalent Cu in our tests, each left out of the fit of its elements' energies, it missed measured formation enthalpies by 0.02 eV per atom on average. Its competing phases and elements may have used any of our builds. Put on one zero, their energies agreed within 0.13 meV per atom in nine of ten, but about one magnetic run in fifty ended in another state."}, "notes": ["DFT took every step of the relaxation. No distortion of lower symmetry was looked for, except any that an order of spins or orbitals brings, so the crystal may be unstable against one.", "The hull is built from a list of measured and predicted phases of these elements, in the same method. Most of those were relaxed by a learned potential and then loosely by DFT, which in a few left the potential's cell as it was.", "The energies of the metals with a U, and of O₂, F₂ and Cl₂, each have a shift that is fitted to measured formation enthalpies.", "A label such as Cu1 counts that element's sites, in the structure's order.", "The formation energy is relative to fcc Ag, Cu's fitted energy and F₂'s fitted energy.", "Our list of phases has no other structure of this formula, so none was compared.", "In our tests on five chlorides and bromides, the gap in r²SCAN with a U was up to 1.5 eV too narrow. We have tested no fluoride, whose gap may be several eV too narrow.", "r²SCAN+U can choose the wrong magnetic order, or give one to a crystal that really has none.", "Where Cu is beyond divalent, the gap and the moments can be false: r²SCAN with a U gave both to LaCuO₃, whose films are paramagnetic metals (Wang et al., arXiv:2504.07369, 2025).", "With a U, an order of the d orbitals can distort a crystal far more than it really does."], "caution": "Some of these results are doubtful; see the notes after them.", "structure": {"cell": {"a": 5.441, "b": 6.174, "c": 6.23, "alpha": 116, "beta": 107.43, "gamma": 91.08}, "sites": [["Ag", "2i", 0.1681, 0.7138, 0.4326], ["Cu", "1a", 0, 0, 0], ["Cu", "2i", 0.4876, 0.7456, 0.0035], ["F", "2i", 0.1019, 0.6899, 0.8103], ["F", "2i", 0.1228, 0.1318, 0.8173], ["F", "2i", 0.4317, 0.0551, 0.2192], ["F", "2i", 0.4755, 0.5614, 0.2252]], "relaxed_in": "r²SCAN+U (U = 3 eV on Cu)", "before_relaxation": {"source": "a calculated one from the Alexandria database", "space_group": "C2/m", "cell": {"a": 10.632, "b": 6.08, "c": 5.748, "beta": 97.4}, "sites": [["Ag", "4i", 0.2793, 0, 0.9782], ["Cu", "2a", 0, 0, 0], ["Cu", "4h", 0, 0.2514, 0.5], ["F", "4i", 0.1056, 0, 0.6478], ["F", "4i", 0.397, 0, 0.3573], ["F", "8j", 0.0996, 0.222, 0.1794]]}}, "values": {"formation_energy_eV_per_atom": -1.636, "energy_above_hull_meV_per_atom": 33, "band_gap_eV": 1.72, "gap_is_direct": false, "least_direct_gap_eV": 1.75, "density_g_per_cm3": 5.25, "volume_Å3_per_atom": 13.59, "magnetic_order": "ferromagnetic", "kind_of_order_is_decided_in_this_method": false, "net_moment_μB_per_formula_unit": 3.0, "dimensions_of_bonding": 3, "is_polar": false, "nearest_neighbours_Å": {"Cu–F": 1.87, "Ag–F": 2.38}, "neighbours": {"Ag": "6 F at 2.38 to 2.72 Å [distorted AgF₆ trigonal prism]", "Cu1": "6 F (2 at 1.91, 2 at 1.95 and 2 at 2.27 Å) [CuF₆ octahedron, uneven bonds, angles 76 to 104°]", "Cu2": "6 F at 1.87 to 2.34 Å [CuF₆ octahedron, uneven bonds, angles 80 to 100°]", "F1": "2 Cu at 1.95 and 2.02 Å (103° apart) and 2 Ag at 2.43 and 2.55 Å", "F2": "2 Cu at 1.91 and 2.02 Å (108° apart) and 2 Ag at 2.39 and 2.72 Å", "F3": "3 Cu (1 at 1.89, 1 at 2.27 and 1 at 2.34 Å) and 1 Ag at 2.41 Å", "F4": "2 Cu at 1.87 and 2.15 Å (97° apart) and 1 Ag at 2.38 Å"}, "shortest_distances_of_other_pairs_Å": {"Cu–Cu": 3.02, "Ag–Cu": 3.37, "Ag–Ag": 3.7}, "lowest_mixture_of_other_formulas": [{"formula": "AgCuF3", "space_group": "P-1", "share_of_atoms": 0.769, "formation_energy_eV_per_atom": -1.607, "structure_is_from": "the Materials Project"}, {"formula": "CuF2", "space_group": "P2_1/c", "share_of_atoms": 0.231, "formation_energy_eV_per_atom": -1.878, "structure_is_from": "the Materials Project"}], "energy_above_that_mixture_meV_per_atom": 33}, "notes_on_the_results": {"notes": ["The crystal's relaxation began in space group C2/m with 13 atoms in the primitive cell, and didn't keep that symmetry.", "Through its 6 F, Ag shares edges with 2 Ag and 3 Cu, and corners with 7 Cu. Through its 6 F, Cu1 shares edges with 2 Ag and 4 Cu, and corners with 6 Ag. Through its 6 F, Cu2 shares edges with 2 Ag and 4 Cu, and corners with 4 Ag.", "Started from a learned potential's guess instead, DFT relaxes the crystal into another form, which isn't clearly lower.", "The magnetic order is undecided, since the lowest states are too close to rank with confidence.", "The gap depends on the order: in r²SCAN+U and on the same k-points, another state, with opposed spins and no net moment, has a gap that is 0.12 eV wider.", "Occupations of the d shells' natural orbitals, out of 1 for each spin, with U = 3 eV on Cu: Cu1, majority 1.00 × 2, 0.99 × 3 and minority 1.00 × 3, 0.99, 0.22; Cu2, majority 1.00 × 3, 0.99 × 2 and minority 1.00 × 3, 0.99, 0.22.", "The electrons with a U may settle in several states, and this is the lowest that a search found in this cell. The orbitals with a U have less symmetry than the starting structure, and the atoms were free to follow.", "The band gap is indirect, from the zone-boundary point k = (0.5, 0, 0) to a point near k = (0.37, 0.43, −0.21). Both edges of the gap belong to the minority spin. The least direct gap within one spin lies at a point near k = (0.39, 0.39, −0.24). Here k is in the reciprocal axes of the conventional cell."]}, "run_times": {"relaxation_and_ground_state": ["The learned potential PET-MAD, first guess at the structure, which DFT may not use (13 atoms): 12 s on 4 vCPUs (AMD EPYC).", "r²SCAN+U single point, 30 runs: from 8 s (13 atoms, 50 k-points, light settings) to 52 s (26 atoms, 24 k-points, spin-polarised, light settings) on 4 vCPUs (AMD EPYC), summing to 12 min.", "r²SCAN+U single point, 64 runs (spin-polarised): from 9 s (13 atoms, 160 k-points, light settings) to 97 s (26 atoms, 120 k-points) on 16 vCPUs (AMD EPYC), summing to 23 min.", "r²SCAN+U search for the lowest filling of the orbitals, 5 runs (spin-polarised, light settings): from 29 s to 91 s (both of those: 13 atoms, 18 k-points) on 4 vCPUs (AMD EPYC), summing to 4.5 min.", "r²SCAN+U relaxation, 14 runs (spin-polarised): from 10 s (13 atoms, 50 k-points, 2 steps) to 5.0 min (26 atoms, 120 k-points, 19 steps) on 16 vCPUs (AMD EPYC), summing to 8.6 min.", "r²SCAN+U single point with band energies, 3 runs (13 atoms, 216 k-points, spin-polarised): from 18 s (bands at 15 k-points) to 33 s (bands at 203 k-points) on 16 vCPUs (AMD EPYC), summing to 74 s.", "Together these used 9.8 vCPU-hours."]}}